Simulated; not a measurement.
{"formula": "Fe6Ge2B", "space_group": "P-62m", "property": "surface energy and work function", "of": {"face": "(0 0 0 1)", "terminations": ["Fe3B, with Fe3Ge2 at 1.50 Å beneath it as cut", "Fe3Ge2, with Fe3B at 1.50 Å beneath it as cut"]}, "method": {"name": "r²SCAN on a slab", "program": "dft", "known_error": "In our r²SCAN tests on four faces of Fe and Ni, work functions were 0.25 to 1.0 eV too low, and Fe's mean surface energy matched measurement; other magnets' are untested."}, "notes": ["The slab was started in the crystal's magnetic order, and no other was tried at the face.", "The surface stress is rough: in our test on one face of a metal, it went from 0.8 to 1.9 N/m with the mesh and the thickness.", "The moments are sizes, for each element's outermost atoms, however deep those lie. Each is within a sphere whose radius is about 0.4 of its atom's shortest bond, so a change in that bond at the face changes the value by that alone.", "The cut breaks 26.3 Fe–Fe (2.53 to 2.88 Å), 17.5 Fe–Ge (2.49 Å) and 8.8 Fe–B (2.11 Å) bonds per nm², for the two new faces together.", "The slab's two sides differ, so its energy and stress are their means, and any pair of numbers is in the order of the terminations.", "The slab is bare and stoichiometric. A learned potential (PET-OMat) chose its cut and starting positions, from which r²SCAN relaxed it, with its middle held. A reconstruction may have been missed, and no other thickness was tried.", "The remaining notes are on the crystal's structure and ground state.", "r²SCAN puts the magnetic metals Cr, Fe and Co too low in energy beside many of their compounds, so one that has been made can seem unstable, most of all where that element is among its competing phases.", "r²SCAN can give a metal moments that are too large, or that the real one lacks, and can choose the wrong order."], "values": {"mean_surface_energy_J_per_m2": 2.07, "work_function_eV": [3.52, 4.53], "mean_tensile_surface_stress_averaged_over_directions_N_per_m": 0.5, "outer_atoms_move_out_from_slab_middle_A": [{"Fe": -0.08, "B": -0.12}, {"Fe": -0.23, "Ge": 0.28}], "moment_within_spheres_of_topmost_atoms_μB": [{"Fe": 2.67}, {"Fe": 2.53}], "their_moment_within_spheres_in_the_crystal_μB": [{"Fe": 2.51}, {"Fe": 2.26}]}, "structure": {"cell": {"a": 6.287, "c": 2.991}, "sites": [["Fe", "3f", 0.2376, 0, 0], ["Fe", "3g", 0.6295, 0, 0.5], ["Ge", "2c", "1/3", "2/3", 0], ["B", "1b", 0, 0, 0.5]], "relaxed_in": "r²SCAN", "starting_structure": "a calculated one from the Open Quantum Materials Database", "slab": {"atoms": 36, "thickness_A": 12.0, "surface_cell": {"a": 6.29, "b": 6.29, "gamma": 120.0}}}, "ground_state": {"method": "r²SCAN", "program": "dft", "energy_above_hull_meV_per_atom": 22, "magnetic_order": "ferromagnetic"}, "run_times": {"this_property": ["The learned potential PET-OMat, first guess at the structure, which DFT may not use (9 atoms): 11 s on 4 vCPUs (AMD EPYC).", "The learned potential PET-OMat, screening and relaxations of candidate slabs, 3 runs (at most 96 atoms): from 33 s (1 face) to 3.4 min (9 faces) on 16 vCPUs (AMD EPYC), summing to 5.7 min.", "r²SCAN relaxation in a fixed cell, 4 runs (spin-polarised, cell with vacuum): from 32 s (18 atoms, 78 k-points, 5 steps) to 2.9 min (36 atoms, 52 k-points, 8 steps) on 16 vCPUs (AMD EPYC), summing to 6.7 min.", "r²SCAN single point, 7 runs (spin-polarised): from 19 s (9 atoms, 1,782 k-points) to 1.7 min (36 atoms, 95 k-points, cell with vacuum) on 16 vCPUs (AMD EPYC), summing to 7.0 min.", "Together these used 5.2 vCPU-hours.", "These runs were for 4 cuts of its faces together."]}}